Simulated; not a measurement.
{"formula": "Sr2MgMoO6", "space_group": "P2_1/c", "property": "phonon spectrum", "method": {"name": "harmonic phonons by finite displacements in r²SCAN", "program": "The DFT code for the forces and phonopy 4.13 for the dynamical matrices, with our own scripts for the force constants, their interpolation and the sums", "known_error": "In our tests of r²SCAN on insulators without moments, the highest optical frequency at Γ, without any longitudinal shift, was typically 1.3% from the measured one (91 crystals) and the entropy at 298 K 1.2% (62), with nine in ten within about 6 and 4%, but one soft polar mode was 30% too low. Those tests had phonopy's usual interpolation, and not this one, which hasn't been tested against measurement. It's least sure for the softest sound waves, which it can make too stiff or too soft, and so for the displacements, above all in layers, chains or molecules."}, "notes": ["The force constants are from frozen waves at 8 distinct wavevectors, on a superlattice that is at least 11 Å across.", "The LO–TO splitting is from Born charges and ε∞ found by perturbation theory with r²SCAN.", "The sums over the modes are given whether or not the crystal survives to each temperature, and leave out anharmonicity and thermal expansion.", "An instability between the calculated wavevectors could be missed, as could a weak one to a uniform strain.", "The Debye temperature is that of a Debye spectrum with the same mean frequency, and can lie far from the usual one, which rests on the sound waves.", "Wavevectors q are in the reciprocal axes of the conventional cell.", "The remaining notes are on the crystal's structure and ground state.", "The gap in r²SCAN is typically 20 to 30% too narrow, by our tests."], "values": {"has_imaginary_modes": false, "highest_frequency_cm-1": 821, "optical_frequencies_at_gamma_cm-1": [42, 49, 66, 90, 90, 102, 112, 115, 134, 135, 136, 140, 149, 149, 158, 160, 167, 169, 180, 231, 237, 241, 244, 270, 271, 272, 282, 307, 309, 312, 312, 319, 322, 380, 384, 385, 386, 402, 427, 436, 442, 450, 456, 474, 478, 562, 564, 571, 617, 620, 624, 628, 632, 654, 725, 803, 821], "frequencies_at_zone_boundary_cm-1": {"q = (0, 0, 1/2)": [39, 39, 74, 74, 93, 93, 111, 111, 115, 115, 118, 118, 131, 131, 147, 147, 150, 150, 161, 161, 184, 184, 222, 222, 250, 250, 265, 265, 284, 284, 317, 317, 319, 319, 334, 334, 384, 384, 390, 390, 433, 433, 446, 446, 465, 465, 467, 467, 566, 566, 601, 601, 619, 619, 632, 632, 752, 752, 816, 816], "q = (1/2, 0, 0)": [71, 78, 83, 94, 94, 99, 101, 105, 109, 116, 119, 124, 144, 147, 148, 160, 167, 169, 171, 180, 189, 196, 213, 214, 214, 219, 273, 292, 296, 316, 339, 340, 349, 352, 353, 358, 359, 364, 375, 382, 414, 415, 426, 427, 462, 464, 497, 499, 548, 552, 555, 560, 621, 626, 626, 631, 778, 779, 816, 816], "q = (1/2, 0, 1/2)": [75, 75, 86, 86, 101, 101, 105, 105, 111, 111, 127, 127, 147, 147, 152, 152, 166, 166, 171, 171, 199, 199, 216, 216, 226, 226, 275, 275, 294, 294, 330, 330, 333, 333, 360, 360, 374, 374, 393, 393, 417, 417, 423, 423, 474, 474, 482, 482, 550, 550, 594, 594, 624, 624, 630, 630, 765, 765, 813, 813], "q = (1/2, 1/2, 1/2)": [75, 75, 86, 86, 92, 92, 102, 102, 105, 105, 117, 117, 150, 150, 153, 153, 180, 180, 181, 181, 247, 247, 250, 250, 251, 251, 264, 264, 279, 279, 310, 310, 318, 318, 326, 326, 390, 390, 398, 398, 428, 428, 431, 431, 476, 476, 477, 477, 574, 574, 621, 621, 622, 622, 652, 652, 726, 726, 802, 802], "q = (0, 1/2, 1/2)": [80, 80, 90, 90, 102, 102, 103, 103, 113, 113, 131, 131, 150, 150, 160, 160, 169, 169, 183, 183, 208, 208, 215, 215, 229, 229, 279, 279, 297, 297, 341, 341, 347, 347, 352, 352, 370, 370, 382, 382, 419, 419, 430, 430, 452, 452, 489, 489, 552, 552, 557, 557, 626, 626, 631, 631, 778, 778, 814, 814], "q = (0, 1/2, 0)": [81, 81, 85, 85, 101, 101, 105, 105, 124, 124, 133, 133, 155, 155, 163, 163, 170, 170, 180, 180, 185, 185, 215, 215, 258, 258, 282, 282, 286, 286, 318, 318, 340, 340, 356, 356, 375, 375, 391, 391, 415, 415, 433, 433, 465, 465, 473, 473, 557, 557, 590, 590, 628, 628, 631, 631, 763, 763, 811, 811], "q = (1/2, 1/2, 0)": [88, 88, 94, 94, 97, 97, 100, 100, 102, 102, 131, 131, 166, 166, 168, 168, 176, 176, 184, 184, 206, 206, 244, 244, 258, 258, 270, 270, 280, 280, 318, 318, 325, 325, 377, 377, 385, 385, 394, 394, 409, 409, 416, 416, 475, 475, 479, 479, 565, 565, 613, 613, 633, 633, 638, 638, 744, 744, 804, 804]}, "dispersion_cm-1": {"(ζ, 0, 0)": {"ζ = 0": [0, 0, 0, 42, 49, 66, 90, 90, 102, 112, 115, 134, 135, 136, 145, 149, 149, 158, 167, 169, 180, 182, 231, 237, 241, 244, 271, 271, 272, 282, 307, 310, 312, 319, 321, 380, 381, 385, 386, 402, 427, 436, 442, 450, 456, 474, 476, 478, 562, 564, 571, 617, 620, 628, 628, 654, 725, 767, 803, 821], "ζ = 1/4*": [54, 60, 79, 92, 93, 98, 101, 103, 108, 117, 119, 126, 132, 141, 143, 147, 152, 161, 163, 182, 185, 192, 204, 224, 233, 240, 262, 280, 291, 299, 320, 322, 327, 334, 348, 366, 370, 373, 385, 390, 416, 423, 435, 442, 459, 476, 482, 487, 556, 561, 570, 601, 620, 622, 624, 635, 754, 773, 809, 820], "ζ = 1/2": [71, 78, 83, 94, 94, 99, 101, 105, 109, 116, 119, 124, 144, 147, 148, 160, 167, 169, 171, 180, 189, 196, 213, 214, 214, 219, 273, 292, 296, 316, 339, 340, 349, 352, 353, 358, 359, 364, 375, 382, 414, 415, 426, 427, 462, 464, 497, 499, 548, 552, 555, 560, 621, 626, 626, 631, 778, 779, 816, 816]}, "(0, ζ, 0)": {"ζ = 0": [0, 0, 0, 42, 49, 66, 90, 90, 103, 112, 115, 135, 136, 140, 149, 149, 158, 160, 167, 169, 173, 180, 231, 237, 241, 247, 270, 272, 272, 282, 309, 310, 312, 318, 322, 380, 383, 385, 386, 402, 427, 436, 442, 450, 456, 463, 475, 478, 562, 564, 571, 617, 624, 628, 632, 654, 725, 762, 803, 821], "ζ = 1/4*": [48, 56, 71, 85, 92, 95, 100, 104, 114, 118, 122, 124, 130, 146, 150, 151, 164, 165, 166, 178, 187, 191, 215, 235, 257, 258, 259, 270, 275, 293, 312, 316, 323, 333, 344, 366, 370, 383, 386, 409, 412, 421, 441, 450, 451, 468, 474, 477, 560, 564, 572, 607, 624, 628, 631, 644, 743, 764, 804, 820], "ζ = 1/2": [81, 81, 85, 85, 101, 101, 105, 105, 124, 124, 133, 133, 155, 155, 163, 163, 170, 170, 180, 180, 185, 185, 215, 215, 258, 258, 282, 282, 286, 286, 318, 318, 340, 340, 356, 356, 375, 375, 391, 391, 415, 415, 433, 433, 465, 465, 473, 473, 557, 557, 590, 590, 628, 628, 631, 631, 763, 763, 811, 811]}, "(0, 0, ζ)": {"ζ = 0": [0, 0, 0, 42, 49, 66, 90, 90, 102, 112, 115, 134, 135, 136, 147, 149, 158, 160, 167, 169, 176, 180, 231, 238, 241, 244, 271, 272, 273, 282, 307, 312, 312, 319, 322, 380, 381, 384, 386, 402, 427, 436, 442, 450, 456, 468, 474, 478, 562, 564, 571, 617, 620, 628, 631, 654, 725, 766, 803, 821], "ζ = 1/4*": [33, 39, 43, 70, 72, 84, 90, 95, 106, 111, 114, 129, 130, 137, 140, 152, 154, 160, 161, 167, 194, 196, 201, 238, 242, 251, 255, 273, 281, 284, 309, 312, 315, 321, 322, 367, 381, 384, 385, 398, 428, 439, 440, 453, 455, 467, 471, 474, 563, 569, 575, 618, 620, 624, 631, 640, 736, 763, 808, 820], "ζ = 1/2": [39, 39, 74, 74, 93, 93, 111, 111, 115, 115, 118, 118, 131, 131, 147, 147, 150, 150, 161, 161, 184, 184, 222, 222, 250, 250, 265, 265, 284, 284, 317, 317, 319, 319, 334, 334, 384, 384, 390, 390, 433, 433, 446, 446, 465, 465, 467, 467, 566, 566, 601, 601, 619, 619, 632, 632, 752, 752, 816, 816]}}, "density_of_states": {"bin_width_cm-1": 50, "percent_of_modes": [0, 10, 12, 13, 7, 7, 8, 9, 7, 7, 0, 5, 8, 0, 1, 2, 3]}, "mean_frequency_cm-1": 334, "mean_frequency_by_element_cm-1": {"Sr": 124, "Mg": 346, "Mo": 274, "O": 412}, "debye_temperature_of_the_mean_frequency_K": 641, "widest_gap_cm-1": 71, "branch_groups": [{"branches": 48, "range_cm-1": [0, 499], "kinetic_energy_percent": {"O": 51, "Sr": 25, "Mg": 12, "Mo": 11}}, {"branches": 8, "range_cm-1": [548, 654], "kinetic_energy_percent": {"O": 94}}, {"branches": 2, "range_cm-1": [725, 779], "kinetic_energy_percent": {"O": 90}}, {"branches": 2, "range_cm-1": [802, 821], "kinetic_energy_percent": {"O": 99}}], "zero_point_energy_meV_per_atom": 62.1, "vibrational_free_energy_meV_per_atom": {"50 K": 62, "100 K": 60, "200 K": 50, "298 K": 31, "600 K": -62, "1000 K": -241}, "vibrational_entropy_J_per_K_mol_atoms": {"50 K": 1.5, "100 K": 5.8, "200 K": 14.4, "298 K": 21.5, "600 K": 36.7, "1000 K": 48.9}, "isochoric_heat_capacity_J_per_K_mol_atoms": {"50 K": 3.6, "100 K": 9.0, "200 K": 16.0, "298 K": 19.6, "600 K": 23.3, "1000 K": 24.3}, "isochoric_specific_heat_at_298_K_J_per_g_K": 0.5, "mean_on_site_force_constant_N_per_m": {"Sr": 99, "Mg": 181, "Mo": 586, "O": 199}, "rms_displacement_along_one_axis_at_298_K_Å": {"Sr": 0.088, "Mg": 0.067, "Mo": 0.058, "O": 0.094}, "rms_displacement_along_one_axis_at_0_K_Å": {"Sr": 0.042, "Mg": 0.047, "Mo": 0.031, "O": 0.06}, "rms_displacement_by_axis_at_298_K_Å": {"Sr": {"a": 0.086, "b": 0.092, "c": 0.086}, "Mg": {"a": 0.067, "b": 0.067, "c": 0.067}, "Mo": {"a": 0.057, "b": 0.058, "c": 0.058}, "O": {"a": 0.092, "b": 0.098, "c": 0.092}}}, "structure": {"cell": {"a": 5.603, "b": 5.577, "c": 9.662, "beta": 125.38}, "sites": [["Sr", "4e", 0.2519, 0.0085, 0.7498], ["Mg", "2a", 0, 0, 0], ["Mo", "2d", 0.5, 0, 0.5], ["O", "4e", 0.2129, 0.003, 0.2593], ["O", "4e", 0.2712, 0.7288, 0.0239], ["O", "4e", 0.2966, 0.2457, 0.0241]], "relaxed_in": "r²SCAN", "starting_structure": "a calculated one from the Alexandria database"}, "ground_state": {"method": "r²SCAN", "program": "dft", "energy_above_hull_meV_per_atom": 0, "magnetic_order": "none"}, "notes_on_the_results": {"notes": ["For the interpolation, each force constant, apart from the dipoles' part, which is summed by Ewald's method, is shared among its pair's periodic images, with weights that fall as the seventh power of their distance, and the shares are then adjusted to meet Born and Huang's conditions of rotational invariance and zero stress. That leaves the modes at the superlattice's own wavevectors as they were calculated.", "The optical frequencies at Γ are without the shift of the longitudinal modes, which takes none above the highest.", "The zone's boundary is listed only where a wave doubles the cell. The softest mode there has 51% of its kinetic energy on O and 43% on Sr. O moves furthest.", "The dispersion's lines are in the reciprocal axes of the conventional cell, and run from Γ up to the wave that doubles the primitive cell. A point with * is interpolated, which is least sure for the lowest branches, and can make a real mode imaginary, or an imaginary one real. At ζ = 0 the longitudinal modes have their shift for that direction."]}, "run_times": {"this_property": ["r²SCAN single point (20 atoms, 64 k-points): 15 s on 4 vCPUs (AMD EPYC).", "r²SCAN single point, 144 runs: from 5 s (20 atoms, 64 k-points) to 39 s (40 atoms, 32 k-points) on 16 vCPUs, summing to 47 min.", "r²SCAN DFPT permittivity and Born charges with their ground state (20 atoms, 75 k-points, further k-points of its own for the field's response): 17 s on 16 vCPUs (AMD EPYC).", "phonopy, phonon spectrum and thermal properties from given force constants (20 atoms): 6 s on 4 vCPUs (AMD EPYC).", "phonopy, phonon spectrum and thermal properties from given force constants (20 atoms): 45 s on 1 vCPU (Intel Xeon).", "phonopy, phonon density of states from given force constants (20 atoms): 14 s on 1 vCPU (Intel Xeon).", "phonopy, phonon dispersion from given force constants (20 atoms): 1 s on 1 vCPU (Intel Xeon).", "Together these used 13 vCPU-hours."]}}